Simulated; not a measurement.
{"formula": "Rb2Pb(OH)6", "space_group": "R-3", "property": "refractive index and optical absorption", "method": {"name": "r²SCAN by independent particles, moved to HSE06's gap, without excitons, local fields, phonons or spin–orbit coupling", "program": "dft", "known_error": "In our tests on 54 crystals with direct gaps over 1.2 eV, it missed the refractive index measured below the gap by 3% on average, while Abbe numbers were about a quarter too high, and absorption near the edge was often only half the measured."}, "notes": ["If p, d or f levels of Pb form a band edge, spin–orbit coupling mixes them, which can brighten a weak or forbidden transition, though not one that parity forbids.", "The onsets share the error of HSE06's gap. In our tests on 150 semiconductors to which it gave 1 to 4 eV, HSE06 missed the measured gap by 0.3 eV on average, and was up to about 1 eV too narrow in ionic ones.", "The remaining notes are on the crystal's structure and ground state.", "The gap in r²SCAN is typically 20 to 30% too narrow, by our tests."], "values": {"refractive_index_at_long_wavelengths": 1.7, "electronic_permittivity": 2.88, "refractive_index_at_589_nm": 1.73, "birefringence_at_long_wavelengths": 0.006, "birefringence_at_589_nm": 0.007, "abbe_number": 30, "onset_of_direct_absorption_at_1_per_μm_eV": 4.11, "onset_above_band_gap_eV": 0.33, "onset_of_direct_absorption_at_10_per_μm_eV": 4.93, "direct_absorption_at_589_nm_per_μm": 0, "efficiency_of_an_ideal_solar_cell_0.5_μm_thick_by_direct_absorption_percent": 0.0}, "structure": {"cell": {"a": 6.867, "c": 12.992}, "sites": [["Rb", "6c", 0, 0, 0.2897], ["Pb", "3a", 0, 0, 0], ["O", "18f", 0.0396, 0.4597, 0.7632], ["H", "18f", 0.007, 0.5609, 0.803]], "relaxed_in": "r²SCAN", "starting_structure": "a calculated one, made by putting other elements into a structure from the Materials Project or the Crystallography Open Database and relaxing it with the learned potential PET-OMat"}, "ground_state": {"method": "r²SCAN", "program": "dft", "energy_above_hull_meV_per_atom": 0, "magnetic_order": "none"}, "notes_on_the_results": {"notes": ["Every transition is moved up by 0.99 eV, which makes the least direct gap 3.79 eV, as in HSE06. That is also its band gap.", "The transition across r²SCAN's least direct gap, at Γ, is forbidden or nearly so: its Kane energy 2|p|²/m is under 0.01 eV. The first transition at that point whose mean Kane energy is 1 eV or more lies 0.31 eV higher.", "Direct absorption that is under 1 per μm, but can still matter in a thick piece, begins at the least direct gap of 3.79 eV.", "The polarisations' onsets lie close together: their spread, from where one reaches 1 per μm to where all do, is 0.04 eV.", "Up to 11 eV, the mean ε₂, smoothed by 0.1 eV, has peaks of 1.8 at 5.4 eV, 1.9 at 6.7 eV and 2.9 at 9.5 eV."]}, "run_times": {"this_property": ["HSE06 single point (15 atoms, 4×4×4 k-mesh): 6 s on 16 vCPUs (AMD EPYC).", "r²SCAN single point with independent-particle optics (15 atoms, 108 k-points, 78 bands, k·p interpolation between the k-points): 30 s on 4 vCPUs (Intel Xeon).", "r²SCAN single point with independent-particle optics (15 atoms, 108 k-points, 1 k-point for the optics, 23 empty bands): 12 s on 4 vCPUs (Intel Xeon).", "Together these used 4.4 vCPU-minutes."]}}